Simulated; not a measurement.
{"step": "Al(N(CH3)2)2(Me-amd)* → Al(N(CH3)2)2* + Me-amd*", "abbreviations": {"Me-amd": "N,N'-dimethylacetamidinate, C4H9N2"}, "face": "Ni₂Al₃(10-11)", "about": "Part of a network of reactions for the thermal atomic layer deposition of Ni2Al3 on itself. The slab was cut from the crystal at rev-vdW-DF2's lattice (a = 4.023, c = 4.895 Å), and is 8.5 Å thick, with its lowest 56% of atoms held and Al outermost. In rev-vdW-DF2 it had the lowest surface energy of 27 endings of 9 low-index faces that aren't polar, each in its smallest cell, at chemical potentials midway between those of the film's equilibria with its two neighbouring solids. In rev-vdW-DF2's tests of this slab with Cl, CO and an adatom, a finer k-mesh than the energies' moved an energy of adsorption by up to 0.01 eV (0.9%), a wider cell (where the site was the same) by 0.01 eV (0.9%), and more held layers by 0.04 eV (2.9%), where the percentages are of those energies' mean size.", "method": "Plane-wave PAW DFT in our DFT code. rev-vdW-DF2 made the structures and vibrations, from starts that learned potentials proposed, and r²SCAN+rVV10, optB88-vdW and RPBE are single points on those structures. optB88-vdW is close kin to rev-vdW-DF2, so their agreement shows little, and RPBE has no dispersion, so it binds large fragments too weakly. A star marks what is adsorbed. Each fragment is alone in its cell on a clean face, where a film that grows is crowded and rough. Energies are electronic, with no zero-point energy unless they say so. The slab is Al96Ni48, with its lowest 80 atoms held, in a cell of 1.93 nm² by 27.5 Å, with a dipole correction. Its k-mesh is 2×2 shifted for structures and 3×3 for energies, which are extrapolated from a Gaussian smearing of 0.2 eV. Each energy had a search for lower electronic states. rev-vdW-DF2's also tested for a magnet, and the other methods have spin only where it found one. Wavenumbers are with the slab held still, so by the reduced mass the stretch of a bond to one of its atoms is too low, by up to about half where that atom is much the lighter. Reactants and products are each at their lowest found, and apart, from runs that aren't among those timed here. Free molecules and solids were relaxed in rev-vdW-DF2 too, in cells and meshes of their own, and each method has one cutoff for them and the slab. Atoms count as bonded within 1.22 times the sum of their covalent radii plus 0.1 Å, and hollows of different stacking aren't told apart.", "search": "The learned potential PET-MAD began 32 scans, and refined the lowest, which it also tried at 24 other places. Another learned potential climbed from 32 copies of the lowest tops. A second search began from a low pose of Al(N(CH3)2)2(Me-amd)* that DFT had relaxed. DFT tried 3 of the lowest paths, and a lower one may exist. Moves between sites and conformers are taken to be faster than the step. One calculator jumped between all these structures, which is the likely cause of any warning on its trajectory's energy.", "known_errors": ["Against 15 barriers of small molecules on Ru, Rh, Ir and NiAl, derived from measurements (three are those of functionals that match molecular beams, one of them RPBE), the mean absolute error was 0.41 eV (46% of the mean size) in rev-vdW-DF2, 0.50 (55%) in r²SCAN+rVV10, 0.35 (39%) in optB88-vdW and 0.16 (18%) in RPBE. On average rev-vdW-DF2 put the 7 from the gas 0.56 eV (77%) too low, the 5 splittings on the surface 0.29 eV (31%) too low and the 3 recombinations 0.28 eV (22%) too high. In rev-vdW-DF2, 29 differences between them of over 0.2 eV (0.87 on average) were 58% off, and 86% had the right sign. So rev-vdW-DF2 missed our pass mark (0.2 eV and 25%, with differences under 50% off and 85% right in sign). RPBE met it. Trends between faces are barely tested. No measured case had a halogen, a precursor or a large ligand, or was on Mo or a silicide.", "In all 26 whole reactions that were checked against tabulated enthalpies (of metal halides, carbonyls and RuO₄), all four methods put the way from the gaseous precursor to the film too far uphill, by a mean 1.6 to 1.9 eV a molecule (47% to 57% of the mean size). Their spread doesn't show this error, and how it's shared among the steps is unknown.", "A random 162 steps were searched again on PET-MAD alone, about three times as hard and from another seed. In rev-vdW-DF2 its top was over 0.1 eV lower (about 14% of a typical barrier) in 24, and that much higher in 11. Only 10 of the lower ones were converged saddles that lead to the products, and those were at most 0.5 eV lower.", "As a test of the program alone, VASP made r²SCAN+rVV10 single points on the same structures for 1099 steps of smaller fragments without spin. Its barriers differed from our DFT code's by a mean 0.004 eV (0.6% of their mean size), and by at most 0.03."], "outcome": "On the lowest proposed path DFT found no saddle, and its start relaxed straight to the products. The top is no stationary point: DFT relaxed it with its reacting coordinates held where PET-MAD's path was highest, and with springs on any other bond within the adsorbate that was about to part.", "top_above_the_reactants_eV": {"r²SCAN+rVV10": 0.51, "optB88-vdW": 0.49, "RPBE": 0.03}, "top_above_the_free_molecule_eV": {"r²SCAN+rVV10": -2.91, "optB88-vdW": -2.84, "RPBE": -0.74, "signs": "agree"}, "reaction_energy_eV": {"rev-vdW-DF2": -0.45, "r²SCAN+rVV10": -0.49, "optB88-vdW": -0.35, "RPBE": -0.98, "range": "0.63 eV, 111% of their mean size (0.14 eV without RPBE)", "signs": "agree"}, "rates": {"about": "By transition-state theory, at kT/h over the highest in free energy of the top and the two sides, with no tunnelling, diffusion or count of equivalent paths. Where two fragments meet, a constant is per site, and is to be multiplied by both coverages. The adsorbate's atoms vibrate harmonically on a rigid slab, with imaginary modes and those under 50 cm⁻¹ raised to that, which understates the entropy of what is loosely bound.", "°C": [200, 300, 400], "forward": {"rev-vdW-DF2_zero_point_change_to_the_top_eV": 0.01, "rev-vdW-DF2_prefactor_over_the_top_at_300_°C_per_s": "3.5e+13", "log10_rate_constant_per_s": {"rev-vdW-DF2": [8.5, 9.4, 10.1], "r²SCAN+rVV10": [8.0, 9.0, 9.7], "optB88-vdW": [8.2, 9.1, 9.8], "RPBE": [13.0, 13.1, 13.1], "range": [5.0, 4.1, 3.4], "range_without_RPBE": [0.5, 0.4, 0.4]}}, "backward": {"rev-vdW-DF2_zero_point_change_to_the_top_eV": -0.03, "rev-vdW-DF2_prefactor_over_the_top_at_300_°C_per_s": "3.8e+12", "log10_rate_constant_per_s": {"rev-vdW-DF2": [3.2, 4.8, 6.0], "r²SCAN+rVV10": [2.3, 4.1, 5.4], "optB88-vdW": [3.9, 5.5, 6.5], "RPBE": [2.0, 3.8, 5.1], "range": [1.9, 1.7, 1.4], "range_without_RPBE": [1.6, 1.4, 1.1]}}, "from_the_gas": {"about": "Of an ideal gas that is trapped at every collision, and then either leaves or takes this step, on 15 sites a nm².", "collisions_per_site_and_s_at_10_Pa": [5700.0, 5200.0, 4800.0], "log10_chance_per_collision": {"rev-vdW-DF2": [0.0, 0.0, 0.0], "r²SCAN+rVV10": [0.0, 0.0, 0.0], "optB88-vdW": [0.0, 0.0, 0.0], "RPBE": [-2.5, -3.7, -4.6], "range": [2.5, 3.7, 4.6], "range_without_RPBE": [0.0, 0.0, 0.0]}}}, "in_rev-vdW-DF2": {"apart": {"Al(N(CH3)2)2(Me-amd)*": "Al to 3 Al; N to 1 Al (×2); C to 1 Al; N to 2 Al", "Al(N(CH3)2)2*": "Al to 3 Al and 1 Ni; N to 1 Al (×2)", "Me-amd*": "N to 1 Al (×2)"}, "along_the_path": {"top": {"eV_against_the_top_on_the_structures_mesh": 0.0, "parting_Al1–N30_Å": 2.5, "bonded": "Al to 3 Al; N to 1 Al (×3)"}, "after": {"eV_against_the_top_on_the_structures_mesh": -0.13, "parting_Al1–N30_Å": 3.25, "bonded": "Al to 2 Al; N to 1 Al (×3)"}}, "at_the_top": {"bonds_to_the_slab_Å": {"Al1–Al(s)": [2.51, 2.99, 3.09], "N6–Al(s)": [2.05], "N24–Al(s)": [1.98], "N30–Al(s)": [2.01]}, "own_bonds_Å": {"Al1–N6": 2.0, "C2–N6": 1.49, "N6–C7": 1.48, "Al1–N15": 1.82, "C11–N15": 1.45, "N15–C16": 1.45, "C20–N24": 1.47, "N24–C25": 1.33, "C25–C26": 1.5, "Al1–N30": 2.5, "C25–N30": 1.37, "N30–C31": 1.48}, "bader_charge_e": -1.64, "bader_charges_e": {"Al1": 1.14, "C2": 0.27, "N6": -1.48, "C7": 0.29, "C11": 0.36, "N15": -1.39, "C16": 0.34, "C20": 0.3, "N24": -1.35, "C25": 0.98, "C26": 0.01, "N30": -1.4, "C31": 0.28}, "work_function_eV": {"clean": 3.88, "with_it": 3.11}, "largest_move_of_a_slab_atom_Å": 0.4, "wavenumbers_cm-1": "49 56 67 81 87 97 99 116 125 134 166 177 191 197 205 217 225 229 240 245 253 261 265 270 277 301 325 347 376 380 439 454 480 516 546 606 615 811 874 950 963 998 1009 1014 1054 1071 1079 1080 1086 1087 1098 1114 1122 1133 1137 1154 1194 1248 1318 1349 1372 1378 1392 1399 1403 1410 1414 1418 1419 1420 1423 1432 1433 1438 1440 1449 1450 1457 1461 1471 1505 2821 2829 2839 2857 2877 2888 2898 2917 2938 2953 2953 2954 2960 2975 2976 2981 2984 3000 3002 3006 3090", "structure_Å": "Al1 0.00 0.00 2.31; C2 -2.20 1.67 2.88; H3 -2.82 2.55 2.65; H4 -2.70 0.77 2.50; H5 -2.12 1.58 3.98; N6 -0.85 1.81 2.26; C7 -0.19 2.98 2.88; H8 0.82 3.12 2.45; H9 -0.10 2.87 3.97; H10 -0.77 3.91 2.68; C11 -0.26 0.08 5.25; H12 -0.01 1.14 5.11; H13 0.44 -0.32 6.01; H14 -1.27 0.03 5.71; N15 -0.18 -0.65 4.00; C16 -0.44 -2.06 4.21; H17 -0.41 -2.61 3.25; H18 0.29 -2.53 4.90; H19 -1.45 -2.23 4.65; C20 2.54 -3.96 2.94; H21 3.55 -4.26 3.25; H22 1.89 -3.87 3.82; H23 2.13 -4.77 2.31; N24 2.55 -2.72 2.14; C25 2.69 -1.57 2.78; C26 3.09 -1.52 4.23; H27 4.03 -0.95 4.33; H28 2.32 -0.99 4.82; H29 3.25 -2.51 4.66; N30 2.46 -0.38 2.14; C31 2.96 0.82 2.83; H32 4.06 0.82 2.93; H33 2.69 1.71 2.24; H34 2.52 0.94 3.84; Al(s) -0.48 -0.87 0.00; Al(s) -0.95 1.92 0.22; Al(s) 2.20 -0.21 0.15; Al(s) 2.80 -3.02 0.20"}}, "notes": ["Whatever has over nine atoms other than H is in a wider cell than the rest. Each energy is taken against its own cell's clean slab.", "Another path has a saddle in rev-vdW-DF2, at +0.85 eV from this top.", "No barrier was sought between the gas and its adsorbed state."], "run_times": ["a search for a fragment's poses with the learned potential PET-MAD (178 atoms): 2,114 s on 16 vCPUs (Intel Xeon).", "a search for a step's saddles with the learned potential PET-MAD, 2 runs (178 atoms): 2,423 to 4,226 s each on 16 vCPUs (AMD EPYC, Intel Xeon).", "rev-vdW-DF2 search for a saddle and its ends in our DFT code, with the learned potential PET-MAD choosing the steps, 3 runs (178 atoms): 1,181 to 3,653 s each on 16 vCPUs (AMD EPYC, Intel Xeon).", "rev-vdW-DF2 relaxation of a slab in our DFT code (144 atoms): 128 s on 16 vCPUs (Intel Xeon).", "rev-vdW-DF2 single point on a slab in our DFT code, with a search for lower electronic states, 2 runs (144 atoms): 99 to 707 s each on 16 vCPUs (AMD EPYC, Intel Xeon).", "r²SCAN+rVV10 single point on a slab in our DFT code, with a search for lower electronic states, 2 runs (144 to 178 atoms): 287 to 380 s each on 16 vCPUs (AMD EPYC, Intel Xeon).", "optB88-vdW single point on a slab in our DFT code, with a search for lower electronic states, 2 runs (144 to 178 atoms): 102 to 103 s each on 16 vCPUs (AMD EPYC).", "RPBE single point on a slab in our DFT code, with a search for lower electronic states, 2 runs (144 to 178 atoms): 76 to 91 s each on 16 vCPUs (AMD EPYC).", "searches for saddles and their ends with a learned potential, and not DFT (178 atoms): 16 s on one shared H100.", "a run of our DFT code that needed more memory (178 atoms): 489 s on 16 vCPUs (Intel Xeon).", "rev-vdW-DF2 single point on a slab in our DFT code, with a search for lower electronic states (178 atoms): 416 s on 32 vCPUs (AMD EPYC).", "rev-vdW-DF2 force constants of an adsorbate by finite differences in our DFT code, 6 runs (178 atoms): 2,419 to 3,885 s each on 16 vCPUs (Intel Xeon)."]}